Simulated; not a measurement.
{"formula": "Ca2AgAuP2", "space_group": "P-6m2", "property": "plasma frequency and Fermi velocity", "method": {"name": "r²SCAN", "program": "The DFT code and BoltzTraP2 26.3.1", "known_error": "In our tests on 28 metals, its plasma frequencies missed the measured ones by 13% in the median and were mostly too high, most of all in the magnets Fe and FeSn, at 1.7 and 2.6 times the measured."}, "caution": "Some of these results are doubtful; see the notes after them.", "values": {"plasma_frequency_eV": null, "rms_fermi_velocity_1e5_m_per_s": null, "resistivity_times_mean_free_path_1e-16_ohm_m2": null}, "structure": {"cell": {"a": 4.29, "c": 7.837}, "sites": [["Ca", "2g", 0, 0, 0.2501], ["Ag", "1c", "1/3", "2/3", 0], ["Au", "1f", "2/3", "1/3", 0.5], ["P", "1d", "1/3", "2/3", 0.5], ["P", "1e", "2/3", "1/3", 0]], "relaxed_in": "r²SCAN", "starting_structure": "a calculated one from the Open Quantum Materials Database"}, "ground_state": {"method": "r²SCAN", "program": "dft", "energy_above_hull_meV_per_atom": 14, "magnetic_order": "none"}, "notes_on_the_results": {"notes": ["BoltzTraP2 interpolated the bands from 5627 irreducible k-points. The sums over the Fermi surface are at 300 K, without spin–orbit coupling. The plasma frequency is Drude's, unscreened. All electrons are taken to have one mean free path λ, which isn't calculated. Correlations that make electrons heavier are left out. The figures below failed a check, so they are only a guide, and aren't given as values.", "The plasma frequency is 0.82 eV in the ab plane and 0.24 along c, with a root mean square of 0.68. The root-mean-square velocity is 5.47 × 10⁵ m/s. On their own k-mesh, these sums have 0.012 states per eV and atom at the Fermi level.", "The resistivity times λ is 446 × 10⁻¹⁶ Ω m² in the ab plane and 2900 along c, with a harmonic mean of 621. A product of over 999 isn't given as a value, since it is only rough, and the k-mesh's noise can make it far too low.", "With under 0.02 states per eV and atom at the Fermi level the sums are unsure, since the k-meshes may miss or misjudge such small pockets of carriers."]}, "run_times": {"this_property": ["r²SCAN single point with band energies, 2 runs (6 atoms, 405 k-points): 18 s (bands at 64 k-points) and 25 s (bands at 135 k-points) on 4 vCPUs (AMD EPYC).", "r²SCAN single point with band energies, 11 runs (6 atoms, 405 k-points): from 8 s (bands at 320 k-points) to 34 s (bands at 1,876 k-points) on 16 vCPUs (AMD EPYC), summing to 2.8 min.", "BoltzTraP2, band interpolation and Boltzmann transport, 5 runs (6 atoms, 4 bands): from 3 s (64 irreducible k-points) to 34 s (2,028 irreducible k-points) on 4 vCPUs (AMD EPYC), summing to 51 s.", "BoltzTraP2, band interpolation and Boltzmann transport (6 atoms, 4 bands, 5,627 irreducible k-points): 3.2 min on 32 vCPUs (AMD EPYC).", "Together these used 2.6 vCPU-hours."]}}